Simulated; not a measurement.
{"property": "XPS core-level shifts at a defect", "host": "α-quartz SiO₂", "formula": "SiO2", "space_group": "P3_221", "defect": "C on a site of O", "symbol": "C_O(-2)", "charge": -2, "series": ["Core-level shifts of C in α-quartz SiO₂", "Core-level shifts of the host's atoms around a guest on a site of O in α-quartz SiO₂"], "method": "Every value is calculated by DFT, and not measured, in the plane-wave PAW program VASP 6.6.1. The cell has 144 sites, on a lattice from r²SCAN in our DFT code, with one mean-value k-point, a cutoff of 410 eV and the PAW files C, O and Si_GW. The start is the lowest state of this charge in an earlier search of many sites, shapes and spins, in r²SCAN and HSE06. Its relaxation is in the meta-GGA r²SCAN, as a closed shell. That state's bonds, charges and core levels are used to choose at most three atoms, within 5.5 Å of the defect. On that structure, r²SCAN, the screened hybrid HSE06 and the GGA PBEsol give each one's binding energy as the difference of two total energies (ΔSCF), without and with a whole core hole. Its electron leaves the cell, the valence electrons relax, and the atoms and the other core electrons are held. The hole has no spin, and there is no spin–orbit coupling. Such an energy holds a constant of the PAW file, so only its shift is given, from a reference in the same supercell. Our own code aligns each cell with the perfect one by its far atoms' core levels, and takes out the potential of a charged defect's images, as Kumagai and Oba's point charges (Phys. Rev. B 89, 195205) in the crystal's calculated static permittivity. Bader charges are from critic2, with the smooth valence density summed in the whole density's basins, so they can differ from all-electron ones. The warm-ups start from neutral atoms' density, which in a charged cell draws a harmless warning from VASP's mixer (BRMIX).", "definitions": "A positive shift is to a higher binding energy. It's that between two peaks of one sample, with one Fermi level, in the limit of few defects. A defect that moves the Fermi level also moves all the peaks together, which isn't counted. A charged defect's own potential is counted, with no screening by free carriers or by a nearby defect of the other sign. The initial-state part is from the Kohn–Sham core level in the ground state, and the screening part is the rest, which is negative where the electrons screen the hole better than at the reference. The final state is the one that an SCF with a closed shell reached, and there are no satellites, widths or intensities. Few atoms lie beside a dilute defect, so a shift doesn't show that its peak could be seen. A small v is a vacancy.", "lab_check": "This method missed its lab check, whose mark was a mean miss of 25%. On 36 shifts of a host's atom with one or two known bonds changed, r²SCAN's mean miss was 0.63 eV, or 56% of the measured shifts' mean size (59% in HSE06 and 52% in PBEsol). Of the 34 that were measured at 0.3 eV or more, it gave 33 the right sign and 1 almost no shift, but it gave the smaller shift of Si–H in silicon the wrong sign. All are lines of O, C, Si, Ge or As, so no metal's line was checked, and none was measured at a lone defect in a bulk crystal. They are of the same bond at a surface, at an interface or in a film, where its strain, screening and charge differ. Our shift was too large in 13 of the 14 where our defect was charged (mostly O–H), and too small in 15 of the 22 where it was neutral. On 6 shifts between two forms of a guest, mostly in heavily doped or implanted samples, r²SCAN's mean miss was 2.55 eV (89%), with every sign right. Most of that miss is from two shifts in SiO₂ between forms of opposite charge, which it made about 2.5 times too large.", "known_error": "In our tests in r²SCAN, a cell about twice as large moved 35 shifts at 16 charged defects by a mean 0.02 eV (1.5% of their mean size) and at most 0.08, and 12 shifts at 6 neutral ones by a mean 0.04 eV (6%) and at most 0.15, at a deep defect in silicon. A cutoff of 600 eV with harder PAW files for the light elements moved 20 shifts by a mean 0.01 eV (0.7%). Like atoms' core levels in the perfect cells differ by up to 0.04 eV, and mostly by under 0.01, so a shift of under 0.1 eV means little. Searching 61 defects again, with three times the random moves, found a lower state at 7 of their 183 stable charges (4%).", "notes": ["In our tests on a few gas molecules, the frozen core of this PAW file for Si made Si 2p shifts about 10% larger than all-electron ΔSCF's in PySCF with bonds to F or Cl, and about 20% with bonds to O."], "lines": [{"line": "C 1s", "atom": "C2", "which": "the defect's own C", "neighbours_in_r²SCAN": "3 Si at 1.75 to 1.78 Å", "Bader_charge_in_r²SCAN_e": -2.73, "against": "the line of C_Si(0) in the same crystal", "shift_eV": {"r²SCAN": -12.38, "HSE06": -12.51, "PBEsol": -11.79}, "agreement_between_methods": "The three methods agree on the sign. They span 0.72 eV, or 6% of their mean size.", "parts_in_r²SCAN_eV": {"initial_state": -11.24, "screening": -1.14}, "alignment_and_images_included_in_r²SCAN_eV": -1.35, "reference_sites_in_r²SCAN": [{"neighbours": "4 O at 1.39 to 1.40 Å", "Bader_charge_e": 2.32}]}, {"line": "Si 2p", "atom": "Si1", "which": "part of the defect itself, on no site of Si's own or sharing one", "neighbours_in_r²SCAN": "3 O at 1.63 to 1.65 Å and 1 C at 1.78 Å", "Bader_charge_in_r²SCAN_e": 3.11, "against": "the line of Si in the perfect crystal", "shift_eV": {"r²SCAN": -3.05, "HSE06": -3.04, "PBEsol": -2.93}, "agreement_between_methods": "The three methods agree on the sign. They span 0.12 eV, or 4% of their mean size.", "parts_in_r²SCAN_eV": {"initial_state": -2.63, "screening": -0.42}, "alignment_and_images_included_in_r²SCAN_eV": -1.42, "reference_sites_in_r²SCAN": [{"neighbours": "4 O at 1.61 to 1.62 Å", "Bader_charge_e": 3.23}]}, {"line": "O 1s", "atom": "O8", "which": "the O whose bonds the defect changes most, or one of several such, which is on or near a site of its own, 1.9 Å from the nearest part of the defect", "neighbours_in_r²SCAN": "1 Si at 1.54 Å", "Bader_charge_in_r²SCAN_e": -1.54, "against": "the line of O in the perfect crystal", "shift_eV": {"r²SCAN": -5.7, "HSE06": -5.75, "PBEsol": -5.53}, "agreement_between_methods": "The three methods agree on the sign. They span 0.22 eV, or 4% of their mean size.", "parts_in_r²SCAN_eV": {"initial_state": -5.12, "screening": -0.58}, "alignment_and_images_included_in_r²SCAN_eV": -1.34, "reference_sites_in_r²SCAN": [{"neighbours": "2 Si at 1.61 to 1.62 Å", "Bader_charge_e": -1.62}]}], "structure_in_r²SCAN": {"shape": "One Si lies between the sites, with 3 O at 1.63 to 1.65 Å and 1 C at 1.78 Å. One C lies 0.47 Å from a 2-fold site of O, with 3 Si at 1.75 to 1.78 Å. A 4-fold site of Si is empty, 1.36 Å from the Si and 3.14 Å from the C. Those two atoms are 1.78 Å apart.", "largest_force_eV_per_Å": 0.02, "triplet_above_the_closed_shell_at_this_structure_and_k_point_eV": 4.35, "nearest_and_most_shifted_atoms": {"columns": "atom, x, y and z (Å from the defect's middle), Bader charge (e), and initial-state shift (eV; C 1s, O 1s and Si 2p) from its own site in the perfect crystal, or for one of the defect's own atoms from its reference", "rows": ["Si1 0.038 -0.106 0.101 +3.11 -2.63", "C2 -0.884 0.818 -1.116 -2.73 -11.24", "O3 -0.319 0.406 1.609 -1.62 -2.18", "O4 -0.243 -1.728 0.186 -1.62 -2.01", "O5 1.644 0.034 -0.266 -1.61 -2.13", "Si6 -0.076 1.503 -2.508 +3.10 -2.50", "Si7 -2.539 1.239 -0.738 +3.10 -2.40", "O8 1.920 -1.097 2.495 -1.54 -5.12", "O9 -3.329 -0.043 -0.088 -1.63 -1.80", "O10 1.509 1.872 -2.182 -1.63 -1.91", "O11 -0.758 2.878 -3.092 -1.62 -1.71", "O12 -2.685 2.457 0.385 -1.63 -1.78", "Si13 2.332 1.344 -0.887 +3.21 -1.77", "O14 -0.010 0.532 -3.854 -1.63 -1.77", "O15 -3.515 1.724 -1.984 -1.62 -1.59", "Si16 2.331 -2.539 2.834 +3.17 -3.20"]}, "references": {"C_Si(0)": "One C lies on a 4-fold site of Si, with 4 O at 1.39 to 1.40 Å."}, "primitive_cell_Å": ["4.9192 0.0000 0.0000", "-2.4596 4.2602 0.0000", "0.0000 0.0000 5.4160"], "supercell_matrix": [[-2, 1, 0], [-2, -3, 0], [2, 1, 2]], "nearest_image_Å": 13}, "run_times": ["r²SCAN relaxation in VASP, with core levels and a triplet's single point, 2 runs (144 atoms): 675 to 1,315 s each on 16 vCPUs (AMD EPYC, Intel Xeon).", "r²SCAN relaxation of the perfect cell in VASP, with core levels and Bader charges (144 atoms): 271 s on 16 vCPUs (Intel Xeon).", "r²SCAN single point in VASP, and its Bader charges in critic2, 3 runs (144 atoms): 191 to 217 s each on 16 vCPUs (AMD EPYC, Intel Xeon).", "r²SCAN single points without a core hole and with each, in VASP, from a semilocal warm-up, 4 runs (144 atoms): 248 to 579 s each on 16 vCPUs (AMD EPYC, Intel Xeon).", "HSE06 single point without a core hole, in VASP, from a semilocal warm-up, 3 runs (144 atoms): 511 to 841 s each on 16 vCPUs (AMD EPYC).", "HSE06 single point with a core hole, in VASP, from a semilocal warm-up, 6 runs (144 atoms): 522 to 1,044 s each on 16 vCPUs (AMD EPYC).", "PBEsol single points without a core hole and with each, in VASP, from a semilocal warm-up, 4 runs (144 atoms): 152 to 422 s each on 16 vCPUs (AMD EPYC).", "PBEsol single point without a core hole, in VASP, from a semilocal warm-up (144 atoms): 74 s on 16 vCPUs (Intel Xeon)."]}